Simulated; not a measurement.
{"formula": "Pt5PbSi", "space_group": "P4/mmm", "property": "Seebeck coefficient against doping and temperature", "of": {"carriers": "electrons"}, "method": {"name": "Boltzmann equation at a constant relaxation time, on r²SCAN's bands with spin–orbit coupling", "program": "The DFT code and BoltzTraP2 26.3.1", "known_error": "In our tests on six undoped semimetals at 300 K, it had the wrong sign in four, and missed the measured coefficients by 9 to 177 μV/K. In later tests with the DFT code on ScAs and WSi₂, whose bands overlap by over 1 eV, it had the right signs, and missed their small coefficients by up to 7 μV/K. Our only test on a doped crystal whose bands overlap by over 0.1 eV in r²SCAN was Cu₃SbSe₄, which is really a semiconductor, and there it missed measured coefficients by up to 340 μV/K."}, "notes": ["Each mass is that of one parabolic band with as many electrons and the same conductivity or Seebeck coefficient. Those are of the electrons alone, and count the undoped crystal's own among them.", "The values without an axis are for grains of all orientations side by side.", "While one sign of carrier conducts, the coefficient depends on how the relaxation time changes with energy, and not on its length. The second set of values has scattering in proportion to the density of states, which in doped crystals missed measurements by more, nearly always falling short, and sometimes had the wrong sign. Among undoped semimetals it had the measured sign in CoSi, NbP, NbAs, TaAs and ScAs, but on r²SCAN's bands not in Fe₂VAl.", "Doping only moves the Fermi level in the static crystal's bands, which is crude at 10²¹ per cm³. Phonon drag and polarons are left out, and whether the crystal can be so doped or so heated isn't calculated."], "caution": "Some of these results are doubtful; see the notes after them.", "values": {"net_doping_per_cm3": [1e+18, 1e+19, 1e+20, 1e+21], "seebeck_coefficient_microvolt_per_K": {"300 K": [-5, -5, -4, -4], "600 K": [-8, -8, -8, -11], "900 K": [-10, -10, -11, -19]}, "seebeck_coefficient_with_scattering_by_density_of_states_microvolt_per_K": {"300 K": [-2, -2, -2, 0], "600 K": [-1, -1, -1, -3], "900 K": [-7, -7, -6, -6]}, "seebeck_coefficient_by_axis_microvolt_per_K": {"a": {"300 K": [8, 8, 8, 6], "600 K": [15, 14, 14, 6], "900 K": [18, 18, 17, 2]}, "c": {"300 K": [-20, -20, -19, -13], "600 K": [-36, -36, -35, -28], "900 K": [-48, -48, -47, -42]}}, "conductivity_over_relaxation_time_1e18_per_ohm_m_s": {"300 K": [130, 130, 130, 140], "600 K": [130, 130, 130, 140], "900 K": [130, 130, 130, 140]}, "conductivity_over_relaxation_time_by_axis_1e18_per_ohm_m_s": {"a": {"300 K": [110, 110, 110, 99], "600 K": [110, 110, 110, 100], "900 K": [110, 110, 110, 110]}, "c": {"300 K": [170, 170, 180, 210], "600 K": [170, 170, 170, 210], "900 K": [170, 170, 180, 210]}}, "undoped_seebeck_coefficient_microvolt_per_K": {"300 K": -5, "600 K": -8, "900 K": -10}, "undoped_seebeck_coefficient_with_scattering_by_density_of_states_microvolt_per_K": {"300 K": -2, "600 K": -1, "900 K": -7}, "undoped_seebeck_coefficient_by_axis_microvolt_per_K": {"a": {"300 K": 8, "600 K": 15, "900 K": 18}, "c": {"300 K": -20, "600 K": -36, "900 K": -48}}, "undoped_conductivity_over_relaxation_time_1e18_per_ohm_m_s": {"300 K": 130, "600 K": 130, "900 K": 130}, "undoped_conductivity_over_relaxation_time_by_axis_1e18_per_ohm_m_s": {"a": {"300 K": 110, "600 K": 110, "900 K": 110}, "c": {"300 K": 170, "600 K": 170, "900 K": 170}}, "undoped_carriers_of_each_sign_per_cm3": {"300 K": 1.1e+21, "600 K": 1.1e+21, "900 K": 1.2e+21}, "fermi_level_above_the_conduction_band_bottom_eV": {"300 K": [0.33, 0.33, 0.34, 0.43], "600 K": [0.33, 0.33, 0.34, 0.42], "900 K": [0.33, 0.33, 0.34, 0.42]}, "conductivity_mass_in_electron_masses": {"300 K": [0.48, 0.48, 0.48, 0.54], "600 K": [0.5, 0.5, 0.5, 0.56], "900 K": [0.52, 0.52, 0.53, 0.57]}, "seebeck_mass_in_electron_masses": {"300 K": [1.1, 1.1, 1.1, 0.98], "600 K": [1.1, 1.1, 1.1, 1.1], "900 K": [1.1, 1.1, 1.1, 1.2]}, "highest_power_factor_over_relaxation_time_1e10_W_per_m_K2_s": {"300 K": 0.27, "600 K": 1.7, "900 K": 5.3}, "doping_at_that_power_factor_per_cm3": {"300 K": 1e+17, "600 K": 1e+21, "900 K": 1e+21}, "seebeck_coefficient_at_that_power_factor_microvolt_per_K": {"300 K": -5, "600 K": -11, "900 K": -19}, "overlap_of_these_bands_eV": 1.3}, "structure": {"cell": {"a": 3.994, "c": 7.219}, "sites": [["Pt", "1a", 0, 0, 0], ["Pt", "4i", 0, 0.5, 0.3033], ["Pb", "1c", 0.5, 0.5, 0], ["Si", "1b", 0, 0, 0.5]], "relaxed_in": "r²SCAN", "starting_structure": "a calculated one from the Materials Project"}, "ground_state": {"method": "r²SCAN", "program": "dft", "energy_above_hull_meV_per_atom": 16, "magnetic_order": "none"}, "notes_on_the_results": {"notes": ["The undoped crystal's own electrons and holes change the coefficient by 10 μV/K or more up to 10²¹ per cm³ at 300 K, up to 10²¹ at 600 K and up to 10²¹ at 900 K, and the second set's often at heavier doping and lower temperature too. Those values hang on the overlap, and on giving electrons and holes the same relaxation time. HSE06 gives these bands no gap.", "The bands have an overlap of 1.30 eV, against an overlap of 1.41 eV without spin–orbit coupling. A narrow gap or an overlap can change much with the method, and these results with it.", "Within 0.3 eV of their bottom, the conduction bands have minima at a point near k = (0.5, 0.35, 0) (4 valleys). Here k is in the reciprocal axes of the conventional cell. Valleys with a barrier of under 15 meV between them count as one.", "BoltzTraP2 interpolated the bands from 812 k-points that symmetry leaves distinct, and misses further points in and around the overlap by about 3 meV.", "If the real crystal has a gap, even HSE06 may leave it too narrow or closed, since the structure was relaxed without one, which can move the bonds that set it.", "The undoped values hang on the overlap, and the coefficient above all on the assumption that electrons and holes have the same relaxation time.", "The highest power factor is sought among the dopings of 10¹⁷ to 10²¹ per cm³ that give the coefficient the carriers' own sign, and leave the Fermi level within 0.5 eV of the overlap. At 300, 600 and 900 K it is still rising at one of those limits. At 300, 600 and 900 K its coefficient is under 100 μV/K in size, so the carriers' own conduction of heat would leave a poor thermoelectric."]}, "run_times": {"this_property": ["r²SCAN+SOC single point with band energies, 4 runs (7 atoms, 432 k-points): from 13 s (bands at 50 k-points) to 30 s (bands at 262 k-points) on 16 vCPUs (AMD EPYC), summing to 1.7 min.", "BoltzTraP2, band interpolation and Boltzmann transport (7 atoms, 11 bands, 812 irreducible k-points): 27 s on 4 vCPUs (Intel Xeon).", "BoltzTraP2, band interpolation and search for valleys (7 atoms, 11 bands, 812 irreducible k-points): 21 s on 4 vCPUs (Intel Xeon).", "Together these used 31 vCPU-minutes."]}}